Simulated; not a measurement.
{"formula": "Hf3CrPt12", "space_group": "P4/mmm", "property": "electric field gradients and quadrupole couplings", "method": {"name": "r²SCAN", "program": "dft", "known_error": "These runs use the DFT code's usual PAW data, as the ground state did."}, "notes": ["The gradients are for atoms at rest. Vzz is the tensor's principal value of largest size. A coupling is the size of eQVzz/h, for the isotope's tabulated quadrupole moment Q (Stone, IAEA, INDC(NDS)-0833, 2021). A site's number counts its element's sites in the structure's order.", "Spin–orbit coupling is left out, which can move the gradients at and beside Hf and Pt. In our tests it moved some heavy elements' by next to nothing, and Bi's in Bi₂Se₃ by over half.", "The gradients are those of the magnetic state, whose order, uneven filling of the orbitals or slight distortion can give a site a gradient or an asymmetry that the structure's symmetry forbids. Where it makes a site's atoms differ, the largest is given. An NQR line leaves out the hyperfine field of that order, which would split it.", "The remaining notes are on the crystal's structure and ground state.", "r²SCAN puts the magnetic metals Cr, Fe and Co too low in energy beside many of their compounds, so one that has been made can seem unstable, most of all where that element is among its competing phases.", "r²SCAN can give a metal moments that are too large, or that the real one lacks, and can choose the wrong order."], "caution": "Some of these results are doubtful; see the notes after them.", "values": {"sites": {"Hf1": {"Vzz_1e21_V_per_m2": null}, "Hf2": {"Vzz_1e21_V_per_m2": null}, "Cr": {"Vzz_1e21_V_per_m2": -2.19, "asymmetry": 0.0, "isotope": "53Cr", "quadrupole_coupling_size_MHz": 7.95, "highest_NQR_line_MHz": 3.98}, "Pt1": {"Vzz_1e21_V_per_m2": -8.87, "asymmetry": 0.0, "Vzz_axis": "along c"}, "Pt2": {"Vzz_1e21_V_per_m2": -2.17, "asymmetry": 0.0, "Vzz_axis": "along c"}, "Pt3": {"Vzz_1e21_V_per_m2": -9.14, "asymmetry": 0.0, "Vzz_axis": "along c"}, "Pt4": {"Vzz_1e21_V_per_m2": -8.64, "asymmetry": 0.15, "Vzz_axis": "at right angles to c"}, "Pt5": {"Vzz_1e21_V_per_m2": -4.5, "asymmetry": 0.03, "Vzz_axis": "at right angles to c"}}}, "structure": {"cell": {"a": 3.986, "c": 15.913}, "sites": [["Hf", "1a", 0, 0, 0], ["Hf", "2g", 0, 0, 0.2555], ["Cr", "1b", 0, 0, 0.5], ["Pt", "1c", 0.5, 0.5, 0], ["Pt", "1d", 0.5, 0.5, 0.5], ["Pt", "2h", 0.5, 0.5, 0.2512], ["Pt", "4i", 0, 0.5, 0.1259], ["Pt", "4i", 0, 0.5, 0.377]], "relaxed_in": "r²SCAN", "starting_structure": "a calculated one from the Alexandria database"}, "ground_state": {"method": "r²SCAN", "program": "dft", "energy_above_hull_meV_per_atom": 1, "magnetic_order": "ferromagnetic", "kind_of_order_is_decided_in_this_method": false}, "notes_on_the_results": {"notes": ["In 10²¹ V/m², Vzz comes out as −0.45 (asymmetry 0.00) at Hf1 and −1.0 (asymmetry 0.00) at Hf2. That isn't given as a value, since it changes much with the k-points.", "At Pt1, a coarser mesh of k-points changes the gradient by 5%.", "At Pt2, a coarser mesh of k-points changes the gradient by 13%.", "At Pt5, a coarser mesh of k-points changes the gradient by 6%.", "By Löwdin's projections in the DFT code, Pt1's d orbitals hold 8.97 electrons, and dxy + dx²−y² − (dxz + dyz)/2 − dz² is −0.01, with z along the axis of Vzz; Pt3's d orbitals hold 8.97 electrons, and dxy + dx²−y² − (dxz + dyz)/2 − dz² is 0.00, with z along the axis of Vzz; Pt4's d orbitals hold 8.98 electrons, and dxy + dx²−y² − (dxz + dyz)/2 − dz² is 0.00, with z along the axis of Vzz. These counts move charge from anions to cations, so they compare only between sites with like neighbours, and to about 0.03 electron. A positive imbalance makes Vzz more positive, but uneven p orbitals, which aren't counted, often outweigh it.", "The gradient at Pt1, Pt2, Pt3, Pt4 and Pt5 is what is left of large parts that cancel.", "At Cr, a coarser mesh of k-points may change the gradient by up to a quarter, or by 0.04 × 10²¹ V/m² where it is small.", "We haven't compared a gradient at Pt1, Pt2, Pt3, Pt4 and Pt5 with measurement, so the known error doesn't cover it.", "The remaining notes are on the crystal's structure and ground state.", "The magnetic order is undecided, since the lowest states are too close to rank with confidence."]}, "run_times": {"this_property": ["r²SCAN single point with electric field gradients (16 atoms, 726 k-points, spin-polarised): 96 s on 16 vCPUs (Intel Xeon).", "r²SCAN single point with electric field gradients on a coarser k-mesh as a check (16 atoms, 392 k-points, spin-polarised): 9.2 min on 4 vCPUs (Intel Xeon).", "r²SCAN single point (16 atoms, 1,152 k-points, spin-polarised): 5.2 min on 16 vCPUs (Intel Xeon).", "Together these used 2.4 vCPU-hours."]}}